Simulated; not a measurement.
{"formula": "CsGaAl2Cl8", "space_group": "R-3", "property": "spin–orbit splittings at the band edges", "method": {"name": "r²SCAN with spin–orbit coupling", "program": "dft", "known_error": "In our tests on 11 semiconductors with no atom heavier than tellurium, r²SCAN's split-off energies were typically 5% under the measured ones (in Carrier and Wei, arXiv:cond-mat/0403409), while its gaps are usually too narrow, and its spin splittings have had only one test against measurement (Sakano et al., arXiv:1205.3005)."}, "notes": ["The bands, and so the gap, were made self-consistent with spin–orbit coupling, with no atom moved.", "The crystal has an inversion, which with time reversal keeps every level twofold, so no band's spins are split.", "Coordinates of k are in the reciprocal axes of the conventional cell.", "The remaining notes are on the crystal's structure and ground state.", "The gap of a halide in r²SCAN+rVV10 is typically 25 to 35% too narrow, by our tests."], "structure": {"cell": {"a": 6.564, "c": 27.837}, "sites": [["Cs", "3a", 0, 0, 0], ["Ga", "3b", 0, 0, 0.5], ["Al", "6c", 0, 0, 0.2534], ["Cl", "6c", 0, 0, 0.3305], ["Cl", "18f", 0.0053, 0.3799, 0.4384]], "relaxed_in": "r²SCAN+rVV10", "starting_structure": "a calculated one from the Alexandria database"}, "values": {"r²SCAN_gap_without_the_coupling_eV": 4.84, "r²SCAN_gap_with_the_coupling_eV": 4.83, "valence_top_at": "near k = (0.08, 0.08, 1.5)", "conduction_bottom_at": "zone-boundary point k = (0, 0, 1.5)", "valence_spin_splitting_meV": 0, "valence_spin_splitting_coefficient_α_eV_Å": 0, "conduction_spin_splitting_meV": 0, "conduction_spin_splitting_coefficient_α_eV_Å": 0}, "ground_state": {"method": "r²SCAN+rVV10", "program": "dft", "energy_above_hull_meV_per_atom": 22, "magnetic_order": "none"}, "notes_on_the_results": {"notes": ["Without the coupling, neither edge is a threefold level that lies clear of the other bands, so no split-off energy is given."]}, "run_times": {"this_property": ["r²SCAN single point (12 atoms, 32 k-points): 7 s on 4 vCPUs (Intel Xeon).", "r²SCAN single point (12 atoms, 196 k-points): 12 s on 16 vCPUs (Intel Xeon).", "r²SCAN single point with band energies (12 atoms, 32 k-points, bands at 51 k-points): 11 s on 16 vCPUs (Intel Xeon).", "r²SCAN single point with band energies (12 atoms, 32 k-points, bands at 18 k-points): 9 s on 4 vCPUs (Intel Xeon).", "r²SCAN+SOC single point with band energies (12 atoms, 32 k-points, with a search for the band edges over many further k-points): 13 s on 16 vCPUs (Intel Xeon).", "Together these used 11 vCPU-minutes."]}}